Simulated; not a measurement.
{"formula": "WS2", "space_group": "P6_3/mmc", "property": "a dopant's or impurity's charge states, levels and formation energy", "of": {"defect": "interstitial Fe"}, "series": ["Guests between the atoms in WS2 (P6_3/mmc)", "Fe between the atoms in different crystals"], "results": {"r²SCAN+rVV10": {"method": {"name": "r²SCAN+rVV10 supercell at one k-point, searched from several starting structures in PBEsol, corrected for its size, and set against HSE06's band edges, with the energies of the states that are stable or nearly so from a larger supercell of 114 atoms at four k-points", "program": "VASP 6.6.1 for the supercells and the alignment of the band edges, and our DFT code for the host's permittivities, gap in HSE06 and competing phases, with our own scripts for the search, the relaxations and the size correction", "known_error": "As it's run here, against 10 measured levels of interstitials (all in Si or Ge), this method was 0.08 eV off on average, or 7% of the gap (18% at worst), where guessing mid-gap is 27% off. Any that it didn't find in the gap (2) count as at its edge. That passed our mark. The tests of the method as it's run here weren't blind: the calculation, and our rules for which values count, were refined after results on those cases had been seen, though nothing was fitted to them. Formation energies were checked only for 8 interstitial 3d metals in Si, and were 0.43 eV (16%) from measured ones on average, and mostly too low.", "formation_energies": "They are VASP's, all lowered by 0.01 eV, which is our DFT code's difference from it on single points at a charge of +1, each with its own elements. That is because VASP's PAW files here are lighter."}, "values": {"host_band_gap_in_HSE06_eV": 1.58, "stable_charges": [1, 0, -1, -2], "transition_levels": [{"charges": "+1/0", "above_valence_band_eV": 0.87, "below_conduction_band_eV": 0.71}, {"charges": "0/-1", "above_valence_band_eV": 1.4, "below_conduction_band_eV": 0.18}, {"charges": "-1/-2", "above_valence_band_eV": 1.51, "below_conduction_band_eV": 0.07}], "formation_energy_with_fermi_level_at_valence_band_top_eV": {"+2": 1.45, "+1": 1.29, "0": 2.16, "-1": 3.56, "-2": 5.07}, "formation_energy_with_fermi_level_in_mid_gap_eV": 2.08, "growth_for_these_energies": {"favours_the_defect": "most", "chemical_potentials_from_elements_at_0_K_eV": {"Fe": 0.0}, "in_equilibrium_with": ["elemental Fe"]}, "unpaired_electrons": {"+1": 3, "0": 2, "-1": 1, "-2": 0}}, "bader_charges": {"method": "Bader's partition of r²SCAN+rVV10's density in our DFT code, on VASP's structures and spins, in units of e. They are usually much smaller than formal charges.", "by_the_cell's_charge": {"+1": {"guest": 0.81, "nearest_neighbours": [{"element": "S", "count": 4, "mean_charge": -0.83, "in_the_perfect_crystal": -0.73}]}, "0": {"guest": 0.67, "nearest_neighbours": [{"element": "S", "count": 4, "mean_charge": -0.83, "in_the_perfect_crystal": -0.73}]}, "−1": {"guest": 0.55, "nearest_neighbours": [{"element": "S", "count": 4, "mean_charge": -0.82, "in_the_perfect_crystal": -0.73}]}, "−2": {"guest": 0.47, "nearest_neighbours": [{"element": "S", "count": 4, "mean_charge": -0.83, "in_the_perfect_crystal": -0.73}]}}}, "second_code": {"method": "Our DFT code repeated the stable states in r²SCAN+rVV10 as single points on VASP's structures and spins, with its own PAW files and its own energies of the elements. It then searched each for a lower electronic state, with the spin free and the atoms held. The structures, the band edges, any change in a larger supercell and any hydrogen-like estimate are taken from the first calculation, so those aren't checked.", "levels_above_valence_band": {"(+1/0)": {"VASP_eV": 0.87, "dft_eV": 0.88, "difference_as_percent_of_the_gap": 0.3}, "(0/−1)": {"VASP_eV": 1.4, "dft_eV": 1.41, "difference_as_percent_of_the_gap": 0.6}, "(−1/−2)": {"VASP_eV": 1.51, "dft_eV": 1.5, "difference_as_percent_of_the_gap": -0.3}}, "formation_energy_from_the_elements_in_mid_gap": {"VASP_eV": 2.1, "dft_eV": 2.08, "difference_as_percent": -0.6}, "search_by_charge": {"+1": "It found no state more than 0.05 eV lower.", "0": "It found no state more than 0.05 eV lower.", "−1": "It found no state more than 0.05 eV lower.", "−2": "It found no state more than 0.05 eV lower."}}, "g0w0": {"method": "Our DFT code ran G₀W₀ from r²SCAN, without spin–orbit coupling, on the host's own cell, with a k-mesh of 5×5×2, and on the defect's closed shells, with the supercell's 54 sites and one k-point. A closed shell's quasiparticle gives the level with the atoms held, and our own code corrects that for the cell's size, taking its charge as a point. It also adds the change that treating the layers as dielectric slabs makes to r²SCAN+rVV10's level in that cell. VASP's energy of the relaxation that follows is added where an electron leaves, and subtracted where one arrives. A level that takes several electrons at once is the mean of its steps. These levels weren't converged in the cell's size or checked against measurements, and a d or f level can depend strongly on the functional from which G₀W₀ starts.", "host's_gap_eV": 1.58, "levels": {"(−1/−2)": {"r²SCAN+rVV10's_level_as_percent_of_HSE06's_gap": 95, "G₀W₀'s_level_above_its_valence_band_eV": 1.59, "as_percent_of_its_gap": 101, "steps": [{"from_charge": -2, "to_charge": -1, "G₀W₀'s_level_with_the_atoms_held_eV": 1.54, "r²SCAN+rVV10's_relaxation_energy_eV": 0.1, "change_in_a_larger_supercell_eV": -0.04}]}}}}, "HSE06": {"method": {"name": "HSE06 supercell at one k-point, with the atoms relaxed from where r²SCAN+rVV10 left them after a search in PBEsol, and corrected for its size, with r²SCAN+rVV10's changes of energy in a larger supercell of 114 atoms at four k-points", "program": "Our DFT code, after the semilocal runs in VASP 6.6.1, with our own scripts for the search, the relaxations and the size correction", "known_error": "As it's run here, against 9 measured levels of interstitials (all in Si or Ge), this method was 0.13 eV off on average, or 12% of the gap (28% at worst), where guessing mid-gap is 26% off. Any that it didn't find in the gap (2) count as at its edge. That missed our pass mark, since it lacked over a fifth of the levels. It gave no value for 1 more. The tests of the method as it's run here weren't blind: the calculation, and our rules for which values count, were refined after results on those cases had been seen, though nothing was fitted to them."}, "values": {"host_band_gap_eV": 1.59, "stable_charges": [2, 1, 0], "transition_levels": [{"charges": "+2/+1", "above_valence_band_eV": 0.14, "below_conduction_band_eV": 1.45}, {"charges": "+1/0", "above_valence_band_eV": 1.32, "below_conduction_band_eV": 0.27}]}}, "DD-RSH-CAM": {"method": {"name": "DD-RSH-CAM supercell at one k-point, with the atoms relaxed from where r²SCAN+rVV10 left them after a search in PBEsol, and also from where the other hybrid did, and corrected for its size, with r²SCAN+rVV10's changes of energy in a larger supercell of 114 atoms at four k-points", "program": "Our DFT code, after the semilocal runs in VASP 6.6.1, with our own scripts for the search, the relaxations and the size correction", "known_error": "As it's run here, against 9 measured levels of interstitials (all in Si or Ge), this method was 0.23 eV off on average, or 20% of the gap (54% at worst), and mostly too high, where guessing mid-gap is 26% off. Any that it didn't find in the gap (2) count as at its edge. That missed our pass mark, since it lacked over a fifth of the levels. It gave no value for 1 more. The tests of the method as it's run here weren't blind: the calculation, and our rules for which values count, were refined after results on those cases had been seen, though nothing was fitted to them."}, "values": {"host_band_gap_eV": 1.62, "stable_charges": [2, 1, 0], "transition_levels": [{"charges": "+2/+1", "above_valence_band_eV": 1.09, "below_conduction_band_eV": 0.52}, {"charges": "+1/0", "above_valence_band_eV": 1.47, "below_conduction_band_eV": 0.15}], "capture_of_a_carrier": {"check_of_the_relaxation_energy": {"method": "r²SCAN+rVV10 in VASP, on its own structures, corrected for each cell's size", "in_the_first_supercell_at_one_k_point_eV": 0.23, "in_114_atoms_with_four_k_points_eV": 0.16, "note": "If the defect's level is nearly degenerate, those four can hide a real Jahn–Teller distortion, and that cell's value may itself be too low."}, "doubt": "In r²SCAN+rVV10 a larger supercell with four k-points makes the relaxation energy 30% lower. If the defect's level is nearly degenerate, those four can hide a real Jahn–Teller distortion, and that cell's value may itself be too low. Neither cell's value is known to be right. This capture's own is the first cell's, so it and the distance, Huang–Rhys factor, barrier and emission that go with it can't be trusted. The zero-phonon line doesn't depend on it.", "charge_before": 1, "captures": "hole", "zero_phonon_line_eV": 1.09, "relaxation_energy_eV": 0.57, "mean_phonon_energy_meV": null, "huang_rhys_factor": null, "classical_barrier_to_nonradiative_capture_eV": null, "emission_peak_if_radiative_eV": null, "emission_width_at_300_K_eV": null}}}}, "formation_energy_from_the_elements_in_mid_gap": {"about": "The guest comes from its element at 0 K, and any atom that it replaces returns to its own, so no compound limits their chemical potentials. The Fermi level is in the middle of HSE06's gap, and each method has its own lowest charge there. The elements have r²SCAN's structures and magnetic orders in each method, but for weak moments and moves worth under 0.05 eV, and any change that r²SCAN found in a larger supercell is added in each. Unless it's noted otherwise, the r²SCAN and rev-vdW-DF2 values are VASP's, shifted by our DFT code's difference from it on single points in r²SCAN. The HSE06 value comes from the same code and supercells as its levels, with no dispersion forces. The rev-vdW-DF2 value comes from single points in VASP on r²SCAN's structures and spins, at each charge within 0.5 eV of the lowest in r²SCAN. HSE06's and rev-vdW-DF2's formation energies haven't been checked against measurements. The charge in mid-gap is +1 in r²SCAN+rVV10, +1 in HSE06, 0 in rev-vdW-DF2. HSE06's value rests on elemental Fe, and a hybrid is poorly suited to a magnetic metal.", "r²SCAN+rVV10": {"program": "VASP, shifted towards our DFT code", "charge": 1, "energy_eV": 2.08}, "HSE06": {"program": "our DFT code", "charge": 1, "energy_eV": 1.82, "by_charge_with_fermi_level_at_valence_band_top_eV": {"+2": 0.89, "+1": 1.03, "0": 2.35}}, "rev-vdW-DF2": {"program": "VASP, shifted towards our DFT code", "charge": 0, "energy_eV": 2.1}, "agreement": {"on_the_sign": "they agree", "spread_eV": 0.28, "spread_as_percent_of_the_mean_size": 14}}, "explaining_quantities": {"about": "These are for the first supercell, and the charges that came out stable, except those whose energy is only an estimate. Each functional relaxes from the last one's structure, and stops once it's predicted to gain under 8 meV more (16 in r²SCAN, after its first step), so distances may be a few hundredths of an Å off its own minimum, or still the last one's. One k-point can split bonds that should be equal, by as much as 6% for a soft centre in a narrow gap, and so a splitting of that size doesn't show a real distortion. A guest's move off its site may be false too. Orbitals are Kohn–Sham ones at the supercell's one k-point, which misses the band edges, and count from that functional's own valence-band top with no correction for the cell's charge, so they aren't transition levels. The nearest atoms needn't all be bonded.", "host_band_edges_on_r²SCAN+rVV10's_structure_with_the_mean_potentials_aligned": {"r²SCAN+rVV10": {"valence_band_top_eV": 0.0, "conduction_band_bottom_eV": 1.15}, "HSE06": {"valence_band_top_eV": -0.25, "conduction_band_bottom_eV": 1.33}}, "host_static_permittivity_in_r²SCAN_principal_values": [5.4, 13.3, 13.3], "r²SCAN+rVV10": {"moments_and_shares": "within VASP's atomic spheres", "by_charge": {"+1": {"nearest_atoms_Å": {"S": [2.16, 2.21, 2.21, 2.22]}, "largest_move_of_a_host_atom_Å": 0.15, "the_cell's_moment_μB": 3, "moment_on_the_guest_μB": 2.46, "highest_filled_orbital": {"eV": -0.16, "percent_on_the_guest": 77}, "lowest_empty_orbital": {"eV": 0.93, "percent_on_the_guest": 35}}, "0": {"nearest_atoms_Å": {"S": [2.12, 2.14, 2.18, 2.18]}, "largest_move_of_a_host_atom_Å": 0.09, "the_cell's_moment_μB": 2, "moment_on_the_guest_μB": 1.82, "highest_filled_orbital": {"eV": 0.43, "percent_on_the_guest": 52}, "lowest_empty_orbital": {"eV": 1.12, "percent_on_the_guest": 28}}, "-1": {"no_atom_moved_in_this_functional": true, "nearest_atoms_Å": {"S": [2.09, 2.09, 2.1, 2.1]}, "largest_move_of_a_host_atom_Å": 0.05, "the_cell's_moment_μB": 1, "moment_on_the_guest_μB": 1.03, "highest_filled_orbital": {"eV": 0.69, "percent_on_the_guest": 56}, "lowest_empty_orbital": {"eV": 1.08, "percent_on_the_guest": 32}}, "-2": {"no_atom_moved_in_this_functional": true, "nearest_atoms_Å": {"S": [2.07, 2.08, 2.09, 2.09], "W": [2.57]}, "largest_move_of_a_host_atom_Å": 0.1, "the_cell's_moment_μB": 0, "highest_filled_orbital": {"eV": 0.73, "percent_on_the_guest": 40}, "lowest_empty_orbital": {"eV": 1.52, "percent_on_the_guest": 3}}}}, "HSE06": {"moments_and_shares": "Hirshfeld's and Voronoi's, in our DFT code", "by_charge": {"+2": {"nearest_atoms_Å": {"S": [2.44, 2.44, 2.44, 2.45, 2.45, 2.45]}, "largest_move_of_a_host_atom_Å": 0.06, "the_cell's_moment_μB": 4, "moment_on_the_guest_μB": 3.51, "highest_filled_orbital": {"eV": -0.42, "percent_on_the_guest": 0}, "lowest_empty_orbital": {"eV": 1.38, "percent_on_the_guest": 62}}, "+1": {"nearest_atoms_Å": {"S": [2.17, 2.27, 2.27, 2.27]}, "largest_move_of_a_host_atom_Å": 0.2, "the_cell's_moment_μB": 3, "moment_on_the_guest_μB": 2.64, "highest_filled_orbital": {"eV": -0.35, "percent_on_the_guest": 3}, "lowest_empty_orbital": {"eV": 1.66, "percent_on_the_guest": 11}}, "0": {"nearest_atoms_Å": {"S": [2.16, 2.19, 2.24, 2.24]}, "largest_move_of_a_host_atom_Å": 0.13, "the_cell's_moment_μB": 2, "moment_on_the_guest_μB": 2.34, "highest_filled_orbital": {"eV": 1.1, "percent_on_the_guest": 19}, "lowest_empty_orbital": {"eV": 1.8, "percent_on_the_guest": 9}}}}, "DD-RSH-CAM": {"moments_and_shares": "Hirshfeld's and Voronoi's, in our DFT code", "by_charge": {"+2": {"nearest_atoms_Å": {"S": [2.45, 2.46, 2.46, 2.46, 2.46, 2.46]}, "largest_move_of_a_host_atom_Å": 0.06, "the_cell's_moment_μB": 4, "moment_on_the_guest_μB": 3.65, "highest_filled_orbital": {"eV": -0.41, "percent_on_the_guest": 0}, "lowest_empty_orbital": {"eV": 1.58, "percent_on_the_guest": 11}}, "+1": {"nearest_atoms_Å": {"S": [2.18, 2.29, 2.3, 2.3]}, "largest_move_of_a_host_atom_Å": 0.23, "the_cell's_moment_μB": 3, "moment_on_the_guest_μB": 2.86, "highest_filled_orbital": {"eV": -0.27, "percent_on_the_guest": 69}, "lowest_empty_orbital": {"eV": 1.8, "percent_on_the_guest": 7}}, "0": {"nearest_atoms_Å": {"S": [2.19, 2.27, 2.28, 2.28]}, "largest_move_of_a_host_atom_Å": 0.2, "the_cell's_moment_μB": 2, "moment_on_the_guest_μB": 2.78, "highest_filled_orbital": {"eV": 1.35, "percent_on_the_guest": 7}, "lowest_empty_orbital": {"eV": 1.9, "percent_on_the_guest": 4}}}}}, "structure": {"host": {"relaxed_in": "r²SCAN+rVV10", "relaxed_by": "our DFT code", "cell": {"a": 3.17, "c": 12.494}, "sites": [["W", "2c", "1/3", "2/3", 0.25], ["S", "4f", "1/3", "2/3", 0.6249]], "starting_structure": "a measured one from the Crystallography Open Database"}, "defect_in_r²SCAN+rVV10": {"supercell_vectors_Å": [[9.511, 0.0, 0.0], [4.756, 8.237, 0.0], [0.0, 0.0, 12.494]], "the_16_nearest_atoms_from_the_guest_by_charge_Å": {"+1": [["S", 0.0, 0.0, -2.16], ["S", 0.0, 1.87, 1.18], ["S", 1.62, -0.93, 1.18], ["S", -1.62, -0.94, 1.18], ["W", 0.0, -0.01, 2.77], ["S", 1.58, 2.74, -2.06], ["S", -1.58, 2.74, -2.06], ["S", 3.17, -0.01, -2.06], ["S", -3.17, -0.01, -2.06], ["S", 1.59, -2.74, -2.06], ["S", -1.59, -2.74, -2.06], ["S", 0.0, -3.66, 1.16], ["S", -3.17, 1.83, 1.16], ["S", 3.18, 1.83, 1.16], ["W", -1.61, -0.93, -3.65], ["W", 0.0, 1.86, -3.65]], "0": [["S", 0.08, 0.04, -2.12], ["S", -1.6, -0.92, 1.09], ["S", 0.09, 1.88, 1.1], ["S", 1.68, -0.86, 1.1], ["W", 0.07, 0.04, 2.7], ["S", -3.1, 0.03, -2.07], ["S", -1.52, -2.7, -2.07], ["S", -3.1, 1.87, 1.11], ["S", 0.07, -3.62, 1.11], ["S", -1.51, 2.78, -2.07], ["S", 1.65, -2.71, -2.07], ["S", 1.65, 2.78, -2.07], ["S", 3.23, 0.03, -2.08], ["S", 3.25, 1.87, 1.11], ["W", -1.53, -0.88, -3.65], ["W", -3.12, 0.04, 2.68]], "-1": [["S", -1.59, -0.92, 0.99], ["S", 0.02, 0.01, -2.09], ["S", 0.03, 1.85, 1.0], ["S", 1.62, -0.9, 1.0], ["W", 0.01, 0.0, 2.63], ["S", -3.14, 1.84, 1.04], ["S", -3.15, 0.0, -2.11], ["S", 0.02, -3.64, 1.04], ["S", -1.57, -2.73, -2.11], ["S", -1.56, 2.75, -2.11], ["S", 1.6, -2.73, -2.11], ["S", 3.18, 0.0, -2.11], ["S", 1.59, 2.75, -2.11], ["S", 3.18, 1.84, 1.04], ["W", -3.16, 0.01, 2.61], ["W", -1.57, -2.75, 2.61]], "-2": [["S", 0.0, 0.01, -2.07], ["S", -1.62, -0.93, 0.93], ["S", 0.03, 1.87, 0.93], ["S", 1.64, -0.91, 0.93], ["W", 0.0, 0.0, 2.57], ["S", 0.02, -3.64, 1.01], ["S", -3.15, 1.84, 1.01], ["S", -3.15, 0.0, -2.12], ["S", -1.57, -2.73, -2.12], ["S", 1.6, -2.73, -2.12], ["S", -1.57, 2.75, -2.12], ["S", 3.18, 1.84, 1.01], ["S", 3.17, 0.0, -2.12], ["S", 1.59, 2.75, -2.12], ["W", -1.58, 2.74, 2.58], ["W", -3.16, 0.02, 2.58]]}}}, "notes": {"on all the methods": ["Charges from +4 to −2 were calculated, in a supercell of 54 atoms whose images lie 9.5 Å apart. There, at one mean-value k-point, away from Γ, VASP relaxed 95 defect structures with PBEsol, and then, with r²SCAN+rVV10, the best at each charge that the defect held. A relaxation stops, often at its first step in the second functional, once it is predicted to gain under 4 meV more in the first or 8 meV in the second (16 after its first step), and that gain is counted. One that runs out of steps may have up to 50 meV left. The size correction (after Kumagai and Oba) uses a static permittivity of 5.4 to 13.3 by axis. That correction takes the crystal as uniform, and served for the search's comparisons of sites, structures and spins in PBEsol and r²SCAN+rVV10, and for relaxation energies. For the formation energies and levels it was then replaced, in each functional and supercell, by a like correction for a Gaussian charge in a stack of dielectric slabs, one for each layer, with 0.8 Å of vacuum between them and the same overall permittivities. That includes a dipole across the nearest gap between layers, whose size was matched to the far atoms' potentials. None of the tests against measurements used the slabs. Of the structures in PBEsol, 60 began from random places, at charges of +2, +1, 0, −1 and −2, and one of these came to no usable end. Where PBEsol left other forms near the best there, the lowest few were relaxed in r²SCAN+rVV10 too. That stage found no clearly lower state that is counted. Since the first supercell's size can decide between close structures, two more of them, at a charge of +2, were relaxed in r²SCAN+rVV10 in a larger one too. So was one that came of relaxing a winner's structure at a nearby charge in the first supercell, at a charge of +1. For the charge +2 such a structure lies 0.14 eV (9% of HSE06's gap) below the earlier choice there, and 0.17 eV below it in the first supercell. It takes that one's place in both cells. A structure that was replaced didn't go on to the hybrids, in which it could be the lower.", "Only its likeliest places and some random ones were calculated, so a lower one may have been missed.", "A guest that takes a host atom's site, and leaves that atom between the others, can count as this defect too, but the search often misses such forms. The values aren't compared with those of the two as separate defects, which may cost less.", "Only the nearest neighbours are listed, so longer bonds may be left out.", "Every value leaves out spin–orbit coupling, which in r²SCAN+rVV10 narrows the host's gap by 0.05 eV (4%).", "The host was relaxed with its symmetry kept. On a coarser k-mesh that both codes took, VASP's gap with the supercell's PAW files differs from our DFT code's in HSE06 by +0.033 eV (+2.1%), and in DD-RSH-CAM by +0.042 eV (+2.6%). The conduction-band bottom is set by our DFT code's gap, so depths below it from VASP's cells would change by as much against VASP's own.", "DD-RSH-CAM's share of exact exchange comes from the electronic permittivity in r²SCAN, and wasn't made self-consistent. Fitted to the screening in the random-phase approximation on r²SCAN's bands, its inverse range is 1.40 Å⁻¹.", "The search can still miss a lower structure. In 91 settled defects of a random sample, twelve further random starting structures at each charge that they held lowered the least energy at some Fermi level by over 0.1 eV in 11, in r²SCAN's first supercell. The median of those falls was 0.4 eV (17% of the gap), and the largest 1.9 eV. Counting unstable charges too, 27 of 424 states fell by over 0.1 eV. This record's values include no such further random structures.", "To scale any error here, 0.1 eV is 6.3% of this crystal's gap in HSE06. The tests and other runs of ours that the methods' notes cite mostly used earlier builds of the programs."], "on r²SCAN+rVV10": ["Unless it is said below, a deep level stays put while those edges move, so its depth changes by that edge's shift.", "With r²SCAN+rVV10, VASP also relaxed the states that are stable or nearly so in a larger supercell, of 114 atoms whose images lie 13.8 Å apart, and corrected them likewise. That changed their energies by +0.03 eV at +2, +0.02 eV at +1, +0.02 eV at 0, 0.00 eV at −1 and −0.04 eV at −2. In that cell they and the perfect crystal were last relaxed with four k-points in place of one, which by itself changed their energies by up to 0.02 eV. The results include those changes, while the structures and the relaxation that follows a capture are the first cell's. Any other charge takes the change of the nearest one that was repeated, or of that one's earlier structure where the larger cell chose another. Counting from the valence-band top, and with the structures that the larger cell chose, the first cell alone gave (+1/0) at 0.87 eV; (0/−1) at 1.42 eV; (−1/−2) at 1.55 eV.", "At a charge of +1, with three unpaired electrons and 86% of the atoms' spin on one Fe, it has 4 S at 2.16 to 2.22 Å. At a charge of 0, with two unpaired electrons and 82% of the atoms' spin on one Fe, it has 4 S at 2.12 to 2.18 Å. At a charge of −1, with one unpaired electron and 73% of the atoms' spin on one Fe, it has 4 S at 2.09 Å. At a charge of −2, it has 4 S at 2.07 to 2.09 Å.", "At a charge of 0 the defect can capture a hole from the valence-band top, which frees 0.87 eV. The atoms then move, by 1.9 amu^½ Å in mass-weighted distance, and give 0.17 eV to phonons, so the emission peaks at 0.70 eV. By the forces that set off that motion, the phonons' mean energy is 41 meV, and so the Huang–Rhys factor is 4.3. That makes the band 0.20 eV wide at half its height in the cold, and 0.24 eV at 300 K. The two states' parabolas cross 0.69 eV up, which is the classical barrier to capture without light. Any error in HSE06's gap passes into these energies. Stiff modes rule the phonons' mean energy, so the Huang–Rhys factor is a lower bound. This isn't the light of a transition within Fe's own d or f shells, which wasn't calculated. In our tests of an earlier version of this method in GaN, emission peaks were 0.15 to 0.9 eV too low, or 4 to 26% of its gap.", "Each layer's mean position in its plane was held, since in a supercell one defect can make whole layers slide, as it couldn't in a large crystal. Where Fe has a partly filled d or f shell, its levels are less sure, since r²SCAN misplaces such a shell. That near the conduction-band bottom, and at so high a charge, (−1/−2) may not lie in the gap at all, given the error of the correction for the cell's size.", "The level (0/−1) lies inside r²SCAN's own conduction band, and would leave the gap if it moved with that edge to HSE06's. The level (−1/−2) lies inside r²SCAN's own conduction band, and would leave the gap if it moved with that edge to HSE06's. The charge −1 is stable by only 0.05 eV, which is within this method's error, so it may not be stable at all.", "The chemical potentials rest on energies at 0 K in r²SCAN+rVV10, by our DFT code, of the elements, the host and any competing phases, each relaxed within its symmetry and searched for lower magnetic states in small cells. Those phases were picked from lists of known and predicted crystals by earlier calculations and learned potentials' estimates, so one may have been missed. Unmeasured cells that seem to be only the host with a little of the guest weren't counted."], "on HSE06": ["Our DFT code then relaxed the perfect cell and five of the defect's structures in HSE06, on the same lattice but without dispersion forces. The perfect cell's atoms moved by up to 0.01 Å, which gained 0.04 eV, and the defect's structures were given the same moves beforehand. The valence-band top and the gap of 1.59 eV are HSE06's by our DFT code for the crystal's own cell, whose atoms were relaxed likewise, but on a k-mesh and with its symmetry kept. That widened the gap by 0.01 eV.", "At each structure's end our DFT code searched for a lower electronic state, with the net spin free. The atoms were held in that search, so it can miss a state that is lower only once they have moved. At a charge of −2 the state that counts is that search's, with opposed moments and no net spin, and lies 0.11 eV below the state with no net spin from which the search began, which is part of its gain on relaxing.", "With r²SCAN+rVV10, VASP also relaxed the states that are stable or nearly so in a larger supercell, of 114 atoms whose images lie 13.8 Å apart, and corrected them likewise. That changed their energies by +0.03 eV at +2, +0.02 eV at +1, +0.02 eV at 0, 0.00 eV at −1 and −0.04 eV at −2. In that cell they and the perfect crystal were last relaxed with four k-points in place of one, which by itself changed their energies by up to 0.02 eV. HSE06 wasn't run in that cell, and its energies at those charges are given the same changes. Any other charge takes the change of the nearest one that was repeated, or of that one's earlier structure where the larger cell chose another.", "No negative state was found to be stable in the gap (though the crossing (0/−1) lies only 0.10 eV inside the conduction band).", "Counting from the valence-band top, the study from r²SCAN+rVV10's energies, in HSE06's gap of 1.58 eV on r²SCAN's structure, has (+1/0) at 0.87 eV; (0/−1) at 1.40 eV; (−1/−2) at 1.51 eV.", "At a charge of +2, with four unpaired electrons and 88% of the atoms' spin on one Fe, it has 6 S at 2.45 Å. At a charge of +1, with three unpaired electrons and 85% of the atoms' spin on one Fe, it has 4 S at 2.17 to 2.27 Å. At a charge of 0, with two unpaired electrons and 79% of the atoms' spin on one Fe, it has 4 S at 2.16 to 2.24 Å.", "The defect's own relaxation in HSE06 gained 0.01 eV at +2, 0.05 eV at +1, 0.07 eV at 0, 0.17 eV at −1 and 0.12 eV at −2.", "By the forces that set off that motion, the phonons' mean energy is 35 meV, and so the Huang–Rhys factor is 5.1. That makes the band 0.18 eV wide at half its height in the cold, and 0.24 eV at 300 K. The two states' parabolas cross 1.9 eV up, which is the classical barrier to capture without light. Any error in HSE06's gap passes into these energies. Stiff modes rule the phonons' mean energy, so the Huang–Rhys factor is a lower bound. This isn't the light of a transition within Fe's own d or f shells, which wasn't calculated. This hybrid's light, as it's calculated here, wasn't checked against measurement.", "Each layer's mean position in its plane was held, since in a supercell one defect can make whole layers slide, as it couldn't in a large crystal. Where Fe has a partly filled d or f shell, its levels are less sure, since its starting structures and spins come from semilocal functionals, and a hybrid too can misplace such a shell. That near the valence-band top, and at so high a charge, (+2/+1) may not lie in the gap at all, given the error of the correction for the cell's size."], "on DD-RSH-CAM": ["Our DFT code then relaxed the perfect cell and six of the defect's structures in DD-RSH-CAM, on the same lattice but without dispersion forces. The perfect cell's atoms moved by up to 0.01 Å, which gained 0.03 eV, and the defect's structures were given the same moves beforehand. The valence-band top and the gap of 1.62 eV are DD-RSH-CAM's by our DFT code for the crystal's own cell, whose atoms were relaxed likewise, but on a k-mesh and with its symmetry kept. That widened the gap by 0.01 eV. DD-RSH-CAM's share of exact exchange falls from 100% at short range to 9% at long range, which is the inverse of the crystal's electronic permittivity, and is half way between at 0.3 Å. Where a band edge is made of d levels whose shell isn't full, DD-RSH-CAM's gap can be far too wide: by 1 to 3 eV in the monoxides from MnO to NiO (Liu et al., 2020, J. Phys.: Condens. Matter 32, 015502). In our tests it is 0.7 eV too wide in TiO₂, whose shell is empty, and in LiCoO₂, whose cobalt has no moment, it is 6.5 eV where HSE06 gives 4.2.", "At each structure's end our DFT code searched for a lower electronic state, with the net spin free. The atoms were held in that search, so it can miss a state that is lower only once they have moved. At a charge of −2 the state that counts is that search's, with opposed moments and no net spin, and lies 1.71 eV below the state with no net spin from which the search began, which is part of its gain on relaxing.", "At a charge of −2 the defect was also relaxed from the structure and spin that it has in HSE06, which gave no clearly lower state that it holds tightly.", "With r²SCAN+rVV10, VASP also relaxed the states that are stable or nearly so in a larger supercell, of 114 atoms whose images lie 13.8 Å apart, and corrected them likewise. That changed their energies by +0.03 eV at +2, +0.02 eV at +1, +0.02 eV at 0, 0.00 eV at −1 and −0.04 eV at −2. In that cell they and the perfect crystal were last relaxed with four k-points in place of one, which by itself changed their energies by up to 0.02 eV. DD-RSH-CAM wasn't run in that cell, and its energies at those charges are given the same changes. Any other charge takes the change of the nearest one that was repeated, or of that one's earlier structure where the larger cell chose another.", "As the Fermi level rises through the gap, the defect's charge goes from +2 to +1, then 0. (+2/+1) lies 1.09 eV above the valence-band top and 0.52 eV below the conduction-band bottom. (+1/0) lies 1.47 eV above the valence-band top and 0.15 eV below the conduction-band bottom. No negative state was found to be stable in the gap (though the crossing (0/−1) lies only 0.14 eV inside the conduction band).", "Counting from the valence-band top, the study from r²SCAN+rVV10's energies, in HSE06's gap of 1.6 eV, has (+1/0) at 0.87 eV; (0/−1) at 1.40 eV; (−1/−2) at 1.51 eV. That puts (+1/0) 0.71 eV, (0/−1) 0.18 eV and (−1/−2) 0.07 eV below HSE06's conduction-band bottom.", "At a charge of +2, with four unpaired electrons and 91% of the atoms' spin on one Fe, it has 6 S at 2.46 Å. At a charge of +1, with three unpaired electrons and 92% of the atoms' spin on one Fe, it has 4 S at 2.18 to 2.30 Å. At a charge of 0, with two unpaired electrons and 76% of the atoms' spin on one Fe, it has 4 S at 2.19 to 2.28 Å.", "The defect's own relaxation in DD-RSH-CAM gained 0.04 eV at +2, 0.13 eV at +1, 0.30 eV at 0, 0.63 eV at −1 and 1.72 eV at −2.", "At a charge of +1 the defect can capture a hole from the valence-band top, which frees 1.09 eV. The atoms then rearrange, by 14.4 amu^½ Å in mass-weighted distance, and give 0.57 eV to phonons. An atom moves by 1.5 Å or more, even to the nearest copy of the final structure. Any error in DD-RSH-CAM's gap passes into these energies. One pair of parabolas doesn't describe so long a move, so the phonons' energy, the Huang–Rhys factor and the barrier can't be trusted. This isn't the light of a transition within Fe's own d or f shells, which wasn't calculated. This hybrid's light, as it's calculated here, wasn't checked against measurement. In r²SCAN+rVV10 a larger supercell with four k-points makes the relaxation energy 30% lower. If the defect's level is nearly degenerate, those four can hide a real Jahn–Teller distortion, and that cell's value may itself be too low. Neither cell's value is known to be right. This capture's own is the first cell's, so it and the distance, Huang–Rhys factor, barrier and emission that go with it can't be trusted. The zero-phonon line doesn't depend on it.", "Each layer's mean position in its plane was held, since in a supercell one defect can make whole layers slide, as it couldn't in a large crystal. Where Fe has a partly filled d or f shell, its levels are less sure, since its starting structures and spins come from semilocal functionals, and a hybrid too can misplace such a shell."]}, "run_times": ["HSE06 single point, with a search for lower states, in our DFT code (54 atoms): 12 s on one H200.", "HSE06 relaxation, with a search for lower states, in our DFT code (54 atoms): 10 s on one H200.", "HSE06 band edges of the host in our DFT code, 2 runs (6 atoms): 7 to 10 s each on 16 vCPUs (AMD EPYC, Intel Xeon).", "HSE06 relaxation of the host's own cell in our DFT code (6 atoms): 15 s on 8 vCPUs (AMD EPYC).", "HSE06 relaxation, with a search for lower states, in our DFT code, 5 runs (55 atoms): 778 to 3,898 s each on 8 vCPUs (AMD EPYC, Intel Xeon).", "DD-RSH-CAM single point, with a search for lower states, in our DFT code (54 atoms): 33 s on one H200.", "DD-RSH-CAM relaxation, with a search for lower states, in our DFT code (54 atoms): 12 s on one H200.", "DD-RSH-CAM band edges of the host in our DFT code, 2 runs (6 atoms): 7 to 14 s each on 16 vCPUs (AMD EPYC, Intel Xeon).", "DD-RSH-CAM relaxation of the host's own cell in our DFT code (6 atoms): 13 s on 8 vCPUs (AMD EPYC).", "DD-RSH-CAM relaxation, with a search for lower states, in our DFT code, 8 runs (54 to 55 atoms): 239 to 10,303 s each on 8 vCPUs (AMD EPYC, Intel Xeon).", "HSE06 single point, with a search for lower states, in our DFT code (55 atoms): 486 s on 8 vCPUs (Intel Xeon).", "DD-RSH-CAM single point, with a search for lower states, in our DFT code (55 atoms): 7,157 s on 8 vCPUs (Intel Xeon).", "HSE06 single point of a reference in our DFT code (1 atoms): 43 s on 8 vCPUs (AMD EPYC).", "r²SCAN+rVV10 single point, with a search for lower states, in our DFT code, 5 runs (54 to 55 atoms): 37 to 383 s each on 8 vCPUs (AMD EPYC, Intel Xeon).", "r²SCAN+rVV10 single point of a reference in our DFT code (1 atoms): 4 s on 8 vCPUs (AMD EPYC).", "G₀W₀ of the host in our DFT code (6 atoms): 14 s on 16 vCPUs (Intel Xeon).", "G₀W₀ of a doped supercell in our DFT code (55 atoms): 261 s on 16 vCPUs (Intel Xeon)."]}